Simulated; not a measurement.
{"series": "dissociative adsorption, as the site changes (reaction: GeCl₄(g) → GeCl₃* + Cl*; crystal: Si; face: (001)-2×1; cover of the other sites: H; site's atoms: Si and Ge)", "what_changes": "the site", "about": "These values are gathered from the members' own records, and the series may have further members that aren't given here. A pair of members is compared in the methods that have both. The methods disagree on it if two put it in opposite orders, each by more than any stated margin, and it's otherwise too close to tell if one is within that margin. Signs are counted likewise. A percentage is null where the mean size is within the margin. Agreement between methods doesn't show that they're right.", "quantities": [{"quantity": "the barrier from the lowest earlier minimum on the surface to the saddle, in eV", "methods_and_checks": [{"for": ["at neighbouring atoms of two dimers in one row (bare Si and bare Ge)"], "about": "Plane-wave PAW DFT on slabs in the DFT code, with no zero-point terms. A learned potential proposed the structures, r²SCAN+rVV10 converged them, and any other method is a single point on those. This sort of step missed our check against measurements. Against 3 measured activation energies of hydrides' and HCl's sticking on Si(001) and Ge(001), with zero-point terms added and the lowest of our mechanisms for each, r²SCAN+rVV10 was off by 0.33 eV on average (98% of their mean size), and too low in each. On the same structures the error was 0.26 eV (77%) in HSE06-D3(BJ), 0.21 eV (62%) in rev-vdW-DF2, 0.19 eV (57%) in RPBE. An apparent activation energy of sticking is only a rough measure of the saddle's energy from the gas. RPBE has no dispersion term, so can put a state that dispersion binds, as it does a large adsorbed molecule, far too high. The methods' agreement is therefore also counted without it."}, {"for": ["at the two atoms of one dimer (bare Si and bare Ge)"], "about": "Plane-wave PAW DFT on slabs in the DFT code, with no zero-point terms. A learned potential proposed the structures, r²SCAN+rVV10 converged them, and any other method is a single point on those. This sort of step missed our check against measurements. Against 3 measured activation energies of hydrides' and HCl's sticking on Si(001) and Ge(001), with zero-point terms added and the lowest of our mechanisms for each, r²SCAN+rVV10 was off by 0.33 eV on average (98% of their mean size), and too low in each. On the same structures the error was 0.26 eV (77%) in HSE06-D3(BJ), 0.21 eV (62%) in rev-vdW-DF2, 0.19 eV (57%) in RPBE. An apparent activation energy of sticking is only a rough measure of the saddle's energy from the gas. RPBE has no dispersion term, so can put a state that dispersion binds, as it does a large adsorbed molecule, far too high. The methods' agreement is therefore also counted without it. A value “on a cluster” is a hybrid's on the slab, corrected to the named method on a cluster that is cut from it, and so isn't independent of that hybrid's."}], "members": [{"member": "at neighbouring atoms of two dimers in one row (bare Si and bare Ge)", "note": "Its own record lists a doubt. Its reaction energy is for the product in which GeCl₃ goes to the Ge atom and Cl to the Si atom, and its other values are for a path on which GeCl₃ goes to the Si atom and Cl to the Ge atom.", "r²SCAN+rVV10": 0.19, "HSE06-D3(BJ)": 0.23, "rev-vdW-DF2": 0.1, "RPBE": 0.42}, {"member": "at the two atoms of one dimer (bare Si and bare Ge)", "r²SCAN+rVV10": 0.09, "HSE06-D3(BJ)": 0.12, "rev-vdW-DF2": 0.06, "RPBE": 0.16, "ωB97M-V on a cluster": 0.18}], "agreement": {"margin": 0.03, "all methods but RPBE and ωB97M-V on a cluster": {"on_each_member's_sign": {"agree": 2, "disagree": 0}, "on_each_pair's_order": {"agree": 1, "disagree": 0}}, "all methods": {"on_each_member's_sign": {"agree": 2, "disagree": 0}, "on_each_pair's_order": {"agree": 1, "disagree": 0}}, "HSE06-D3(BJ) against r²SCAN+rVV10": {"on_each_member's_sign": {"agree": 2, "disagree": 0}, "on_each_pair's_order": {"agree": 1, "disagree": 0}, "mean_difference": 0.035, "mean_absolute_difference_as_percent_of_the_mean_size": 25.0, "mean_absolute_difference_in_changes_between_members_as_percent_of_their_mean_size": 10.0}, "rev-vdW-DF2 against r²SCAN+rVV10": {"on_each_member's_sign": {"agree": 2, "disagree": 0}, "on_each_pair's_order": {"agree": 1, "disagree": 0}, "mean_difference": -0.06, "mean_absolute_difference_as_percent_of_the_mean_size": 42.9, "mean_absolute_difference_in_changes_between_members_as_percent_of_their_mean_size": 60.0}, "RPBE against r²SCAN+rVV10": {"on_each_member's_sign": {"agree": 2, "disagree": 0}, "on_each_pair's_order": {"agree": 1, "disagree": 0}, "mean_difference": 0.15, "mean_absolute_difference_as_percent_of_the_mean_size": 107.1, "mean_absolute_difference_in_changes_between_members_as_percent_of_their_mean_size": 160.0}}}, {"quantity": "the largest rise on the whole way from the reactants to the products, any desorption included, in eV", "methods_and_checks": [{"for": ["at neighbouring atoms of two dimers in one row (bare Si and bare Ge)"], "about": "Plane-wave PAW DFT on slabs in the DFT code, with no zero-point terms. A learned potential proposed the structures, r²SCAN+rVV10 converged them, and any other method is a single point on those. This sort of step missed our check against measurements. Against 3 measured activation energies of hydrides' and HCl's sticking on Si(001) and Ge(001), with zero-point terms added and the lowest of our mechanisms for each, r²SCAN+rVV10 was off by 0.33 eV on average (98% of their mean size), and too low in each. On the same structures the error was 0.26 eV (77%) in HSE06-D3(BJ), 0.21 eV (62%) in rev-vdW-DF2, 0.19 eV (57%) in RPBE. An apparent activation energy of sticking is only a rough measure of the saddle's energy from the gas. RPBE has no dispersion term, so can put a state that dispersion binds, as it does a large adsorbed molecule, far too high. The methods' agreement is therefore also counted without it."}, {"for": ["at the two atoms of one dimer (bare Si and bare Ge)"], "about": "Plane-wave PAW DFT on slabs in the DFT code, with no zero-point terms. A learned potential proposed the structures, r²SCAN+rVV10 converged them, and any other method is a single point on those. This sort of step missed our check against measurements. Against 3 measured activation energies of hydrides' and HCl's sticking on Si(001) and Ge(001), with zero-point terms added and the lowest of our mechanisms for each, r²SCAN+rVV10 was off by 0.33 eV on average (98% of their mean size), and too low in each. On the same structures the error was 0.26 eV (77%) in HSE06-D3(BJ), 0.21 eV (62%) in rev-vdW-DF2, 0.19 eV (57%) in RPBE. An apparent activation energy of sticking is only a rough measure of the saddle's energy from the gas. RPBE has no dispersion term, so can put a state that dispersion binds, as it does a large adsorbed molecule, far too high. The methods' agreement is therefore also counted without it. A value “on a cluster” is a hybrid's on the slab, corrected to the named method on a cluster that is cut from it, and so isn't independent of that hybrid's."}], "members": [{"member": "at neighbouring atoms of two dimers in one row (bare Si and bare Ge)", "note": "Its own record lists a doubt. Its reaction energy is for the product in which GeCl₃ goes to the Ge atom and Cl to the Si atom, and its other values are for a path on which GeCl₃ goes to the Si atom and Cl to the Ge atom.", "r²SCAN+rVV10": 0.19, "HSE06-D3(BJ)": 0.23, "rev-vdW-DF2": 0.1, "RPBE": 0.64}, {"member": "at the two atoms of one dimer (bare Si and bare Ge)", "r²SCAN+rVV10": 0.09, "HSE06-D3(BJ)": 0.12, "rev-vdW-DF2": 0.06, "RPBE": 0.37, "ωB97M-V on a cluster": 0.18}], "agreement": {"margin": 0.03, "all methods but RPBE and ωB97M-V on a cluster": {"on_each_member's_sign": {"agree": 2, "disagree": 0}, "on_each_pair's_order": {"agree": 1, "disagree": 0}}, "all methods": {"on_each_member's_sign": {"agree": 2, "disagree": 0}, "on_each_pair's_order": {"agree": 1, "disagree": 0}}, "HSE06-D3(BJ) against r²SCAN+rVV10": {"on_each_member's_sign": {"agree": 2, "disagree": 0}, "on_each_pair's_order": {"agree": 1, "disagree": 0}, "mean_difference": 0.035, "mean_absolute_difference_as_percent_of_the_mean_size": 25.0, "mean_absolute_difference_in_changes_between_members_as_percent_of_their_mean_size": 10.0}, "rev-vdW-DF2 against r²SCAN+rVV10": {"on_each_member's_sign": {"agree": 2, "disagree": 0}, "on_each_pair's_order": {"agree": 1, "disagree": 0}, "mean_difference": -0.06, "mean_absolute_difference_as_percent_of_the_mean_size": 42.9, "mean_absolute_difference_in_changes_between_members_as_percent_of_their_mean_size": 60.0}, "RPBE against r²SCAN+rVV10": {"on_each_member's_sign": {"agree": 2, "disagree": 0}, "on_each_pair's_order": {"agree": 1, "disagree": 0}, "mean_difference": 0.365, "mean_absolute_difference_as_percent_of_the_mean_size": 260.7, "mean_absolute_difference_in_changes_between_members_as_percent_of_their_mean_size": 170.0}}}, {"quantity": "the saddle's energy from the gas, in eV", "methods_and_checks": [{"for": ["at neighbouring atoms of two dimers in one row (bare Si and bare Ge)"], "about": "Plane-wave PAW DFT on slabs in the DFT code, with no zero-point terms. A learned potential proposed the structures, r²SCAN+rVV10 converged them, and any other method is a single point on those. This sort of step missed our check against measurements. Against 3 measured activation energies of hydrides' and HCl's sticking on Si(001) and Ge(001), with zero-point terms added and the lowest of our mechanisms for each, r²SCAN+rVV10 was off by 0.33 eV on average (98% of their mean size), and too low in each. On the same structures the error was 0.26 eV (77%) in HSE06-D3(BJ), 0.21 eV (62%) in rev-vdW-DF2, 0.19 eV (57%) in RPBE. An apparent activation energy of sticking is only a rough measure of the saddle's energy from the gas. RPBE has no dispersion term, so can put a state that dispersion binds, as it does a large adsorbed molecule, far too high. The methods' agreement is therefore also counted without it."}, {"for": ["at the two atoms of one dimer (bare Si and bare Ge)"], "about": "Plane-wave PAW DFT on slabs in the DFT code, with no zero-point terms. A learned potential proposed the structures, r²SCAN+rVV10 converged them, and any other method is a single point on those. This sort of step missed our check against measurements. Against 3 measured activation energies of hydrides' and HCl's sticking on Si(001) and Ge(001), with zero-point terms added and the lowest of our mechanisms for each, r²SCAN+rVV10 was off by 0.33 eV on average (98% of their mean size), and too low in each. On the same structures the error was 0.26 eV (77%) in HSE06-D3(BJ), 0.21 eV (62%) in rev-vdW-DF2, 0.19 eV (57%) in RPBE. An apparent activation energy of sticking is only a rough measure of the saddle's energy from the gas. RPBE has no dispersion term, so can put a state that dispersion binds, as it does a large adsorbed molecule, far too high. The methods' agreement is therefore also counted without it. A value “on a cluster” is a hybrid's on the slab, corrected to the named method on a cluster that is cut from it, and so isn't independent of that hybrid's."}], "members": [{"member": "at neighbouring atoms of two dimers in one row (bare Si and bare Ge)", "note": "Its own record lists a doubt. Its reaction energy is for the product in which GeCl₃ goes to the Ge atom and Cl to the Si atom, and its other values are for a path on which GeCl₃ goes to the Si atom and Cl to the Ge atom.", "r²SCAN+rVV10": -0.19, "HSE06-D3(BJ)": -0.32, "rev-vdW-DF2": -0.31, "RPBE": 0.64}, {"member": "at the two atoms of one dimer (bare Si and bare Ge)", "r²SCAN+rVV10": -0.33, "HSE06-D3(BJ)": -0.46, "rev-vdW-DF2": -0.37, "RPBE": 0.37, "ωB97M-V on a cluster": -0.39}], "agreement": {"margin": 0.03, "all methods but RPBE and ωB97M-V on a cluster": {"on_each_member's_sign": {"agree": 2, "disagree": 0}, "on_each_pair's_order": {"agree": 1, "disagree": 0}}, "all methods": {"on_each_member's_sign": {"agree": 0, "disagree": 2}, "on_each_pair's_order": {"agree": 1, "disagree": 0}}, "HSE06-D3(BJ) against r²SCAN+rVV10": {"on_each_member's_sign": {"agree": 2, "disagree": 0}, "on_each_pair's_order": {"agree": 1, "disagree": 0}, "mean_difference": -0.13, "mean_absolute_difference_as_percent_of_the_mean_size": 50.0, "mean_absolute_difference_in_changes_between_members_as_percent_of_their_mean_size": 0.0}, "rev-vdW-DF2 against r²SCAN+rVV10": {"on_each_member's_sign": {"agree": 2, "disagree": 0}, "on_each_pair's_order": {"agree": 1, "disagree": 0}, "mean_difference": -0.08, "mean_absolute_difference_as_percent_of_the_mean_size": 30.8, "mean_absolute_difference_in_changes_between_members_as_percent_of_their_mean_size": 57.1}, "RPBE against r²SCAN+rVV10": {"on_each_member's_sign": {"agree": 0, "disagree": 2}, "on_each_pair's_order": {"agree": 1, "disagree": 0}, "mean_difference": 0.765, "mean_absolute_difference_as_percent_of_the_mean_size": 294.2, "mean_absolute_difference_in_changes_between_members_as_percent_of_their_mean_size": 92.9}}}, {"quantity": "the adsorption energy, in eV", "methods_and_checks": [{"for": ["at neighbouring atoms of two dimers in one row (bare Si and bare Ge)"], "about": "Plane-wave PAW DFT on slabs in the DFT code, with no zero-point terms. A learned potential proposed the structures, r²SCAN+rVV10 converged them, and any other method is a single point on those. This sort of step missed our check against measurements. Against 3 measured activation energies of hydrides' and HCl's sticking on Si(001) and Ge(001), with zero-point terms added and the lowest of our mechanisms for each, r²SCAN+rVV10 was off by 0.33 eV on average (98% of their mean size), and too low in each. On the same structures the error was 0.26 eV (77%) in HSE06-D3(BJ), 0.21 eV (62%) in rev-vdW-DF2, 0.19 eV (57%) in RPBE. An apparent activation energy of sticking is only a rough measure of the saddle's energy from the gas. RPBE has no dispersion term, so can put a state that dispersion binds, as it does a large adsorbed molecule, far too high. The methods' agreement is therefore also counted without it."}, {"for": ["at the two atoms of one dimer (bare Si and bare Ge)"], "about": "Plane-wave PAW DFT on slabs in the DFT code, with no zero-point terms. A learned potential proposed the structures, r²SCAN+rVV10 converged them, and any other method is a single point on those. This sort of step missed our check against measurements. Against 3 measured activation energies of hydrides' and HCl's sticking on Si(001) and Ge(001), with zero-point terms added and the lowest of our mechanisms for each, r²SCAN+rVV10 was off by 0.33 eV on average (98% of their mean size), and too low in each. On the same structures the error was 0.26 eV (77%) in HSE06-D3(BJ), 0.21 eV (62%) in rev-vdW-DF2, 0.19 eV (57%) in RPBE. An apparent activation energy of sticking is only a rough measure of the saddle's energy from the gas. RPBE has no dispersion term, so can put a state that dispersion binds, as it does a large adsorbed molecule, far too high. The methods' agreement is therefore also counted without it. A value “on a cluster” is a hybrid's on the slab, corrected to the named method on a cluster that is cut from it, and so isn't independent of that hybrid's."}], "members": [{"member": "at neighbouring atoms of two dimers in one row (bare Si and bare Ge)", "note": "Its own record lists a doubt. Its reaction energy is for the product in which GeCl₃ goes to the Ge atom and Cl to the Si atom, and its other values are for a path on which GeCl₃ goes to the Si atom and Cl to the Ge atom.", "r²SCAN+rVV10": -0.38, "HSE06-D3(BJ)": -0.55, "rev-vdW-DF2": -0.41, "RPBE": 0.22}, {"member": "at the two atoms of one dimer (bare Si and bare Ge)", "r²SCAN+rVV10": -0.42, "HSE06-D3(BJ)": -0.59, "rev-vdW-DF2": -0.43, "RPBE": 0.2, "ωB97M-V on a cluster": -0.57}], "agreement": {"margin": 0.03, "all methods but RPBE and ωB97M-V on a cluster": {"on_each_member's_sign": {"agree": 2, "disagree": 0}, "on_each_pair's_order": {"agree": 0, "disagree": 0, "too_close_to_tell": 1}}, "all methods": {"on_each_member's_sign": {"agree": 0, "disagree": 2}, "on_each_pair's_order": {"agree": 0, "disagree": 0, "too_close_to_tell": 1}}, "HSE06-D3(BJ) against r²SCAN+rVV10": {"on_each_member's_sign": {"agree": 2, "disagree": 0}, "on_each_pair's_order": {"agree": 1, "disagree": 0}, "mean_difference": -0.17, "mean_absolute_difference_as_percent_of_the_mean_size": 42.5, "mean_absolute_difference_in_changes_between_members_as_percent_of_their_mean_size": 0.0}, "rev-vdW-DF2 against r²SCAN+rVV10": {"on_each_member's_sign": {"agree": 2, "disagree": 0}, "on_each_pair's_order": {"agree": 0, "disagree": 0, "too_close_to_tell": 1}, "mean_difference": -0.02, "mean_absolute_difference_as_percent_of_the_mean_size": 5.0, "mean_absolute_difference_in_changes_between_members_as_percent_of_their_mean_size": 50.0}, "RPBE against r²SCAN+rVV10": {"on_each_member's_sign": {"agree": 0, "disagree": 2}, "on_each_pair's_order": {"agree": 0, "disagree": 0, "too_close_to_tell": 1}, "mean_difference": 0.61, "mean_absolute_difference_as_percent_of_the_mean_size": 152.5, "mean_absolute_difference_in_changes_between_members_as_percent_of_their_mean_size": 50.0}}}, {"quantity": "the reaction energy, in eV", "methods_and_checks": [{"for": ["at neighbouring atoms of two dimers in one row (bare Si and bare Ge)"], "about": "Plane-wave PAW DFT on slabs in the DFT code, with no zero-point terms. A learned potential proposed the structures, r²SCAN+rVV10 converged them, and any other method is a single point on those. This sort of step missed our check against measurements. Against 3 measured activation energies of hydrides' and HCl's sticking on Si(001) and Ge(001), with zero-point terms added and the lowest of our mechanisms for each, r²SCAN+rVV10 was off by 0.33 eV on average (98% of their mean size), and too low in each. On the same structures the error was 0.26 eV (77%) in HSE06-D3(BJ), 0.21 eV (62%) in rev-vdW-DF2, 0.19 eV (57%) in RPBE. An apparent activation energy of sticking is only a rough measure of the saddle's energy from the gas. RPBE has no dispersion term, so can put a state that dispersion binds, as it does a large adsorbed molecule, far too high. The methods' agreement is therefore also counted without it."}, {"for": ["at the two atoms of one dimer (bare Si and bare Ge)"], "about": "Plane-wave PAW DFT on slabs in the DFT code, with no zero-point terms. A learned potential proposed the structures, r²SCAN+rVV10 converged them, and any other method is a single point on those. This sort of step missed our check against measurements. Against 3 measured activation energies of hydrides' and HCl's sticking on Si(001) and Ge(001), with zero-point terms added and the lowest of our mechanisms for each, r²SCAN+rVV10 was off by 0.33 eV on average (98% of their mean size), and too low in each. On the same structures the error was 0.26 eV (77%) in HSE06-D3(BJ), 0.21 eV (62%) in rev-vdW-DF2, 0.19 eV (57%) in RPBE. An apparent activation energy of sticking is only a rough measure of the saddle's energy from the gas. RPBE has no dispersion term, so can put a state that dispersion binds, as it does a large adsorbed molecule, far too high. The methods' agreement is therefore also counted without it. A value “on a cluster” is a hybrid's on the slab, corrected to the named method on a cluster that is cut from it, and so isn't independent of that hybrid's."}], "members": [{"member": "at neighbouring atoms of two dimers in one row (bare Si and bare Ge)", "note": "Its own record lists a doubt. Its reaction energy is for the product in which GeCl₃ goes to the Ge atom and Cl to the Si atom, and its other values are for a path on which GeCl₃ goes to the Si atom and Cl to the Ge atom.", "r²SCAN+rVV10": -3.17, "HSE06-D3(BJ)": -3.42, "rev-vdW-DF2": -3.16, "RPBE": -2.2}, {"member": "at the two atoms of one dimer (bare Si and bare Ge)", "r²SCAN+rVV10": -3.07, "HSE06-D3(BJ)": -3.29, "rev-vdW-DF2": -2.87, "RPBE": -1.89, "ωB97M-V on a cluster": -3.25}], "agreement": {"margin": 0.03, "all methods but RPBE and ωB97M-V on a cluster": {"on_each_member's_sign": {"agree": 2, "disagree": 0}, "on_each_pair's_order": {"agree": 1, "disagree": 0}}, "all methods": {"on_each_member's_sign": {"agree": 2, "disagree": 0}, "on_each_pair's_order": {"agree": 1, "disagree": 0}}, "HSE06-D3(BJ) against r²SCAN+rVV10": {"on_each_member's_sign": {"agree": 2, "disagree": 0}, "on_each_pair's_order": {"agree": 1, "disagree": 0}, "mean_difference": -0.235, "mean_absolute_difference_as_percent_of_the_mean_size": 7.5, "mean_absolute_difference_in_changes_between_members_as_percent_of_their_mean_size": 30.0}, "rev-vdW-DF2 against r²SCAN+rVV10": {"on_each_member's_sign": {"agree": 2, "disagree": 0}, "on_each_pair's_order": {"agree": 1, "disagree": 0}, "mean_difference": 0.105, "mean_absolute_difference_as_percent_of_the_mean_size": 3.4, "mean_absolute_difference_in_changes_between_members_as_percent_of_their_mean_size": 190.0}, "RPBE against r²SCAN+rVV10": {"on_each_member's_sign": {"agree": 2, "disagree": 0}, "on_each_pair's_order": {"agree": 1, "disagree": 0}, "mean_difference": 1.07, "mean_absolute_difference_as_percent_of_the_mean_size": 34.5, "mean_absolute_difference_in_changes_between_members_as_percent_of_their_mean_size": 210.0}}}]}